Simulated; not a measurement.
{"property": "adsorption energy", "adsorbate": "WCl5", "adsorbate_name": "tungsten pentachloride", "adsorbate_formula": "Cl5W", "surface": "bare Co(0001)", "series": ["Adsorption of compounds of W on bare Co(0001), changing the ligands", "Adsorption of the compounds MCl5 on bare Co(0001), changing the central atom M", "Adsorption of WCl5 on the close-packed faces of bare metals, changing the metal", "Adsorption of WCl5 on the metals, nitrides and oxides that meet in selective deposition, changing the surface"], "definition": "The energy of the slab with one adsorbate, less those of the relaxed clean slab and the free adsorbate, so that a negative one means binding. It has no zero-point, thermal or spin–orbit term.", "method": "Plane-wave PAW DFT, with a dipole correction and Gaussian smearing of 0.2 eV, extrapolated to none. r²SCAN+rVV10 relaxed the slabs at a cutoff of 570 eV with a shifted 2×2 mesh, and their energies are single points with a shifted 3×3 mesh. rev-vdW-DF2 and vdW-DF2 each relaxed the lowest structure and its references again, with no search of its own (so a looser form may be lower in it) and with the slab scaled to its own lattice, at 510 eV (570 for vdW-DF2). The free adsorbate is in a box, at Γ with 0.01 eV of smearing. The DFT code's cutoffs are the middle of a smooth edge, and its single points have its search for lower electronic states. Its runs with the adsorbate are spin-polarised, with a free moment.", "slab": "The slab was cut from the bulk crystal, with 4 atomic layers. The lowest 2 are held at the bulk's places. Its cell has 64 Co, and one adsorbate on one side, which is 1.19 per nm².", "search": "The learned potential PET-MAD with D3, the learned potential PET-OMat with D3 and another learned potential proposed poses from 288 starts and 96 further moves. DFT took a few steps in 10 trials, and went on to relax 4. The search was for the whole molecule, and didn't look for its reactions, whose products may lie much lower. Starts were put in contact, so a barrier may lie between the gas and a structure here.", "known_errors": "Against 16 measured energies of NH₃ and small organic molecules on Cu, Ag, Au and Pt, r²SCAN+rVV10 failed our check. It missed them by 0.22 eV on average (31% of their mean), always binding too strongly, and changes between like cases by 0.22 eV (42%). The other methods' errors in the energies were 11% in rev-vdW-DF2, 34% in vdW-DF2 and 55% in RPBE (4 cases). None of those adsorbates had Cl or W. Against the RPA on its own structures, on Cu, Ru, Mo and TiN, r²SCAN+rVV10 bound molecules more strongly by 0.42 eV on average (44%, in 38 cases), and atoms and radicals by 0.45 eV (12%, in 17). rev-vdW-DF2 did so by 21% and 13%. In 70 random cases, two searches that were at least as thorough as this one differed by over 0.05 eV in five (by up to 1.2 eV, or about 50%), and in a sixth only one of them found a minimum with the molecule whole. So a lower structure is missed in a few per cent or more. In 25 cases, 1.3 to 2 times the area moved the energy by 0.02 eV on average (1%), and 0.19 at most. On ten metallic faces two more held layers moved CO's and O's energies by 0.06 eV on average (2%), and by 0.13 at most.", "adsorption_energy_eV": {"r²SCAN+rVV10": -4.2, "rev-vdW-DF2": -3.89, "vdW-DF2": -2.23}, "agreement": "The 3 functionals agree on the sign. They span 1.97 eV, or 47% of r²SCAN+rVV10's value.", "log10_of_the_desorption_rate_per_s": {"about": "Only an estimate, which takes the binding energy for the barrier. Its prefactor of 1e16 per second is assumed, and could be off by two or three powers of ten. Each 0.1 eV of error in the energy is about another, and r²SCAN+rVV10 mostly binds too strongly, so the true rate is probably higher, and may lie outside the range. A reaction may come first.", "150 °C": {"r²SCAN+rVV10": -34, "range_over_the_functionals": [-34, -11]}, "300 °C": {"r²SCAN+rVV10": -21, "range_over_the_functionals": [-21, -4]}}, "in_r²SCAN+rVV10": {"geometry": {"about": "A bond here is a distance within 0.4 Å of the sum of two covalent radii, or 0.3 Å with H.", "binding": "Its W is bonded to 4 Co of the surface; 1 of its Cl is bonded to 1 Co of the surface; 3 of its Cl are each bonded to 2 Co of the surface.", "bonds_to_the_surface": {"adsorbate W (which had bonds to 5 Cl) to surface Co": {"ang": [2.44, 2.57, 2.82, 3.01], "bond_index_ICOBI": [0.54, 0.39, 0.25, 0.16]}, "adsorbate Cl (which had bonds to 1 W) to surface Co": {"ang": [2.32, 2.35, 2.38, 2.43, 2.45, 2.5, 2.53], "bond_index_ICOBI": [0.22, 0.2, 0.17, 0.18, 0.17, 0.16, 0.14]}}, "height_of_its_lowest_W_over_the_outermost_Co_ang": 2.09, "its_most_changed_bonds_free_and_adsorbed_ang": {"W–Cl": [[2.225, 2.52], [2.31, 2.499], [2.309, 2.49], [2.234, 2.391]]}, "largest_move_in_the_slab_but_for_H_ang": {"Co": 0.17}, "shortest_distance_to_its_periodic_images_ang": 5.14}, "parts_of_the_energy_eV": {"straining_the_slab": 0.27, "straining_the_adsorbate": 2.38, "between_its_periodic_images_without_the_slab": -0.02, "joining_the_two_in_those_shapes": -6.83}, "rVV10's_term_within_the_whole_eV": -0.92, "bader_charges_e": {"net_on_the_adsorbate's_atoms": -1.14, "at_its_closest_bonds_before_and_after": {"adsorbate W (which had bonds to 5 Cl)": [2.25, 1.59], "adsorbate Cl (which had bonds to 1 W)": [-0.42, -0.54], "surface Co": [-0.02, -0.09]}}, "dipole_of_the_free_adsorbate_debye": 0.58, "work_function_clean_and_covered_eV": [5.11, 5.46], "d_band_centre_of_the_clean_site_from_the_fermi_level_eV": {"Co": -1.68}, "moments_muB": {"free_adsorbate": 1.0, "clean_slab": 114.54, "slab_with_the_adsorbate": 113.22, "of_which_on_the_adsorbate_by_hirshfeld": -1.55, "sum_of_the_slab's_atoms'_sizes_clean_and_covered": [114.6, 114.8]}, "vibrations": {"about": "Harmonic and unscaled. The slab is fixed but for atoms bonded to the adsorbate (unless 6.5 or more times as heavy as their partner), so some modes are partly the slab's. The zero-point change is with all of it fixed. The adsorbed list has only modes with over 12% of their kinetic energy on the adsorbate, so it may lack the Co–W stretching against the surface, in which mostly the slab's lighter atom moves. Modes against the surface are rough, and those under 100 cm⁻¹ aren't listed.", "free_per_cm": [420, 410, 390, 362, 335, 188, 169, 166, 143, 108], "adsorbed_per_cm": [344, 291, 276, 261, 250, 244, 236, 234, 230, 224, 221, 200, 196, 194, 188, 178, 170, 166, 162, 159, 153, 150, 144, 142, 136, 126, 115, 114], "change_of_zero_point_energy_on_adsorption_eV": 0.01}, "other_relaxed_structures": [{"binding": "Its W is bonded to 3 Co of the surface; 3 of its Cl are each bonded to 3 Co of the surface; 1 of its Cl is bonded to 1 Co of the surface.", "closest_bonds": ["adsorbate W (which had bonds to 5 Cl) to surface Co, 2.49 Å", "adsorbate W (which had bonds to 5 Cl) to surface Co, 2.49 Å"], "energy_from_the_same_zero_eV": -3.93}], "structure": {"about": "In Å, from the slab's nearest atom, with z along the outward normal.", "cell_ang": [[9.853, 0.0, 0.0], [-4.927, 8.533, 0.0], [0.0, 0.0, 27.0]], "adsorbate": ["W 1.62 -1.26 1.94", "Cl 3.49 0.40 1.94", "Cl 3.19 -3.23 1.96", "Cl -0.24 -2.92 1.99", "Cl 1.81 -1.46 4.26", "Cl 0.02 0.48 2.27"], "nearest_atoms_of_the_slab": ["Co 0.00 0.00 0.00", "Co 3.66 -2.18 -0.08", "Co 2.44 -0.01 -0.16", "Co -1.27 -2.18 -0.08", "Co 1.19 -2.16 -0.29", "Co 2.43 -4.30 -0.11", "Co -0.03 -4.27 -0.11", "Co 4.92 -0.04 -0.10", "Co 3.66 2.13 -0.15", "Co 4.92 -4.30 -0.18", "Co 1.20 2.13 -0.20", "Co -1.27 2.10 -0.19", "Co -2.52 -4.30 -0.21", "Co -2.50 -0.04 -0.19", "Co 6.13 2.12 -0.19", "Co 6.14 -2.16 -0.20"]}}, "as_the_other_functionals_relaxed_it": {"rev-vdW-DF2": {"lattice_longer_by_percent": 0.4, "binding": "Its W is bonded to 3 Co of the surface; 2 of its Cl are each bonded to 1 Co of the surface; 2 of its Cl are each bonded to 2 Co of the surface.", "bond_from_its_W_to_Co_ang": 2.37}, "vdW-DF2": {"lattice_longer_by_percent": 3.6, "binding": "Its W is bonded to 3 Co of the surface; 2 of its Cl are each bonded to 1 Co of the surface; 2 of its Cl are each bonded to 2 Co of the surface.", "bond_from_its_W_to_Co_ang": 2.49}}, "orbital_levels_from_the_vacuum_eV": {"about": "An empty level within 1.2 eV of the vacuum is left out.", "r²SCAN+rVV10": {"free_adsorbate": {"highest_filled": -5.87, "lowest_empty": -5.34}}}, "runs_below": "They are those on the slab with its adsorbate, and any that ran out of memory. The references' had like inputs, and are left out with their warnings. The first steps were stopped after six on purpose, which the DFT code can call a failure.", "run_times": ["relaxations with a learned potential, and not DFT (70 atoms): 33 s on one shared H100.", "search for poses with the learned potential PET-MAD-S 1.6.0 and D3 (70 atoms): 992 s on 16 vCPUs (Intel Xeon).", "search for poses with the learned potential PET-OMat-S 1.0.0 and D3 (70 atoms): 534 s on 16 vCPUs (AMD EPYC).", "r²SCAN+rVV10 first steps from several poses in the DFT code, 3 runs (70 atoms): 1,182 to 2,453 s each on 8 vCPUs (AMD EPYC).", "r²SCAN+rVV10 relaxation, 5 runs (70 atoms): 433 to 627 s each on 8 vCPUs (AMD EPYC, Intel Xeon).", "r²SCAN+rVV10 forces at displaced structures, for vibrations, in the DFT code (70 atoms): 10,716 s on 8 vCPUs (AMD EPYC).", "r²SCAN+rVV10 single point, 4 runs (70 atoms): 287 to 1,205 s each on 16 vCPUs (AMD EPYC, Intel Xeon).", "rev-vdW-DF2 relaxation (70 atoms): 1,050 s on 8 vCPUs (Intel Xeon).", "rev-vdW-DF2 single point (70 atoms): 448 s on 16 vCPUs (Intel Xeon).", "vdW-DF2 relaxation (70 atoms): 1,361 s on 8 vCPUs (Intel Xeon).", "vdW-DF2 single point (70 atoms): 440 s on 16 vCPUs (Intel Xeon)."]}